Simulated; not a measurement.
{"what": "The passage of one Mg atom through graphene with a four-atom hole (one C and its three neighbours).", "series": ["Metals through graphene with a four-atom hole (one C and its three neighbours) (the metal changes)", "Mg through openings in graphene (the opening changes)"], "method": "Plane-wave PAW DFT in our DFT code, with a smooth cutoff about 390 eV, Gaussian smearing of 0.05 eV, a dipole correction and a search for lower electronic states at each minimum and top. Structures, and every value that names no other method, are from r²SCAN+rVV10 on a shifted 2×2 k-mesh, at its own lattice constant. The values of HSE06+rVV10, rev-vdW-DF2, RPBE are single points at those structures, and not their own minima or saddles. HSE06's rVV10 has our DFT code's own fitted damping. RPBE has no dispersion. Each value under energies includes the change that r²SCAN+rVV10 gave on a shifted 4×4 k-mesh. The periodic cell is neutral, with one guest, and the sheet free-standing, with no substrate, metal film or field. Energies are static, with no zero-point or thermal terms, and with collinear spin and no spin–orbit coupling.", "search": "The learned potential PET-MAD-S 1.6 proposed the structures: it dropped the atom on up to ten spots of each face (or of one, where they're alike) and put it at 16 random places in the sheet, all within 3.0 Å of the defect's middle. The minima and tops given here were then relaxed in r²SCAN+rVV10, with every atom free and the cell fixed, the tops by a climbing elastic band. The atom was also dropped into the widest channel in r²SCAN+rVV10 itself. The path is the lowest over all those hops, which may be joined through copies by symmetry. Hops that looked far lower than the highest weren't climbed. No path was tried on which the atom stays behind in place of one of the sheet's, so a lower route may exist.", "lab_check": "The barriers are unchecked, as we found no measured one for a metal's passage through a known opening. Against related measurements, mostly on supported sheets or bulk crystals, r²SCAN+rVV10 missed two of our marks. Taking a top under the free atom's energy plus 0.3 eV as passable, it gave 4 of 5 reported outcomes (3 of them inferred with DFT's help), but not the only one that was blocked, Au at bilayer silica. For K on graphene it gave a binding 46% (0.46 eV) stronger, and a height just over 7% lower, than those on graphite, against marks of 25% and 7%. It met our marks on 6 bond lengths in graphene's holes (1.2% off on average; 4 are EXAFS fits of N-doped carbon powders) and on adatoms' sites and magnetism (5 of 6 right, but not Co's site).", "known_errors": "The search can miss a lower path or minimum. A second one, with other random starts and twice the effort, moved 5 of 58 random cases' barriers by over 0.1 eV: one down by 0.4 eV (53%), and four up by 8 to 14%. Another learned potential led DFT to a barrier over 0.1 eV lower in 2 of 27 (by 4 to 5%), and to such a deeper minimum in 1 of 28 (by 7% of its binding). Cells about twice as large moved 10 barriers by 0.05 eV on average (1.5% of their mean, but 45% of the smallest), and their binding energies by up to 7%, though the cases that depend most on the k-mesh weren't among them. In 4 cases VASP, on the same structures, differed by up to 0.02 eV in the barrier (at most 8%) and up to 0.13 eV in the binding energy (29% of that one).", "definitions": "A minimum counts if the guest has pulled none of the sheet's atoms from its place and lies within 3.8 Å of the defect's axis, or else only where no other was found. A landing is the lowest such one that an atom dropped from that side relaxed into, which can lie within the sheet, or at which the proposed paths stopped at over 0.5 Å from the middle on that side, if the way from there has the same top. A barrier is the path's top over that landing, so it leaves out the energy to get away again afterwards. The binding energy is the free atom's and the empty sheet's, less that of the deepest minimum that counts, which needn't lie on the path. A height is over the sheet's middle plane, as that lies about the atom. The solid metal is hcp Mg.", "empty_sheet": {"cell": "C68", "unstrained_lattice_constant_A": 2.455, "faces_are_alike": true, "widest_straight_channel_radius_to_the_nuclei_A": 2.25, "buckling_A": 0.0, "cell_moment_muB": {"r²SCAN+rVV10": 1.0, "HSE06+rVV10": 1.0, "rev-vdW-DF2": 0.0, "RPBE": 0.0}, "about_the_moments": "On the finer k-mesh r²SCAN+rVV10 gives the cell 1.23 μB, so these moments, and the splitting of any levels, come partly from the coarser one.", "work_function_of_the_upper_face_eV": 4.83, "about": "This is the lowest form that was found from starts near the plain cut. One whose atoms have hopped to other sites could be lower.", "largest_move_as_the_opening_relaxed_A": 0.43}, "free_atom_moment_muB": {"r²SCAN+rVV10": 0.0, "HSE06+rVV10": 0.0, "rev-vdW-DF2": 0.0, "RPBE": 0.0}, "outcome": "In r²SCAN+rVV10 the opening holds the atom 1.4 eV more tightly than the perfect sheet does, so getting away costs more than passing.", "energies": {"barrier_from_above_eV": {"r²SCAN+rVV10": 0.0, "HSE06+rVV10": 0.01, "rev-vdW-DF2": 0.02, "RPBE": 0.04}, "binding_energy_eV": {"r²SCAN+rVV10": 1.57, "HSE06+rVV10": 1.4, "rev-vdW-DF2": 0.86, "RPBE": 0.42}, "top_over_the_free_atom_eV": {"r²SCAN+rVV10": -1.57, "HSE06+rVV10": -1.39, "rev-vdW-DF2": -0.83, "RPBE": -0.39}, "deepest_minimum_over_the_solid_metal_eV": {"r²SCAN+rVV10": 0.24}, "top_over_the_solid_metal_eV": {"r²SCAN+rVV10": 0.24}, "deepest_minimum_over_an_adatom_on_the_perfect_sheet_eV": {"r²SCAN+rVV10": -1.43, "HSE06+rVV10": -1.23, "rev-vdW-DF2": -0.7, "RPBE": -0.47}, "top_over_an_adatom_on_the_perfect_sheet_eV": {"r²SCAN+rVV10": -1.43, "HSE06+rVV10": -1.21, "rev-vdW-DF2": -0.68, "RPBE": -0.44}}, "agreement": {"barrier_from_above": "The 4 functionals span 0.04 eV, and agree on the sign.", "binding_energy": "The 4 functionals span 1.15 eV (73% of r²SCAN+rVV10's value), and agree on the sign.", "top_over_the_free_atom": "The 4 functionals span 1.18 eV (75% of r²SCAN+rVV10's value), and agree on the sign."}, "landing_from_above": {"height_A": 0.32, "nearest_neighbours_A": {"C": [2.33, 2.33, 2.33, 2.33, 2.33, 2.33, 2.52, 2.52, 2.52]}, "guest_hirshfeld_moment_muB": 0.0, "guest_bader_charge_e": 1.77, "largest_move_of_a_sheet_atom_A": 0.09, "cell_moment_muB": {"r²SCAN+rVV10": 0.0, "HSE06+rVV10": 0.0, "rev-vdW-DF2": 0.0, "RPBE": 0.0}, "work_function_of_the_upper_face_eV": 3.94}, "top_of_the_path": {"height_A": 0.0, "nearest_neighbours_A": {"C": [2.31, 2.31, 2.31, 2.31, 2.31, 2.31, 2.5, 2.5, 2.5]}, "guest_hirshfeld_moment_muB": 0.0, "guest_bader_charge_e": 1.77, "largest_move_of_a_sheet_atom_A": 0.1, "cell_moment_muB": {"r²SCAN+rVV10": 0.0, "HSE06+rVV10": 0.0, "rev-vdW-DF2": 0.0, "RPBE": 0.0}, "work_function_of_the_upper_face_eV": 4.03, "energy_of_bending_the_sheet_alone_eV": 0.21}, "path": {"about": "From above to below, in r²SCAN+rVV10, without the finer mesh. Energies count from the landing from above, and the images' include the smearing's entropy.", "steps": [{"minimum_eV": 0.0, "height_A": 0.32, "nearest_neighbours_A": {"C": [2.33, 2.33, 2.33, 2.33, 2.33, 2.33, 2.52, 2.52, 2.52]}}, {"hop": "climbed", "top_eV": 0.0, "images_height_A": [0.32, 0.26, 0.0, -0.26, -0.32], "images_eV": [0.0, 0.0, 0.0, 0.0, 0.0], "images_cell_moment_muB": [0, 0, 0, 0, 0]}, {"minimum_eV": 0.0, "height_A": -0.32, "nearest_neighbours_A": {"C": [2.33, 2.33, 2.33, 2.33, 2.33, 2.33, 2.52, 2.52, 2.52]}}], "crosses_this_far_from_the_axis_A": 0.0}, "structures": {"about": "Cartesian positions in Å, from r²SCAN+rVV10, of the guest and of 24 of the sheet's atoms about its way.", "cell": [[14.728, 0.0, 0.0], [-7.364, 12.755, 0.0], [0.0, 0.0, 14.0]], "empty": ["C -0.87 2.08 0.00", "C -1.16 3.49 0.00", "C 2.44 -4.18 0.00", "C 1.37 -1.79 0.00", "C 2.44 -2.75 0.00", "C 2.23 -0.29 0.00", "C 3.61 -0.74 0.00", "C 0.87 2.08 0.00", "C 2.08 1.20 0.00", "C 0.00 4.28 0.00", "C 1.16 3.49 0.00", "C 3.71 -2.14 0.00", "C 4.84 -0.02 0.00", "C 3.50 2.02 0.00", "C 2.41 4.20 0.00", "C -3.61 -0.74 0.00", "C -3.71 -2.14 0.00", "C -2.44 -2.76 0.00", "C -2.24 -0.28 0.00", "C -3.50 2.02 0.00", "C -2.09 1.21 0.00", "C 0.00 -4.04 0.00", "C -1.37 -1.79 0.00", "C 0.00 -2.41 0.00"], "landing_from_above": ["Mg 0.00 0.00 0.30", "C -0.94 2.10 -0.02", "C -1.17 3.52 0.00", "C 2.44 -4.20 0.00", "C 1.35 -1.87 -0.02", "C 2.46 -2.77 0.00", "C 2.30 -0.23 -0.02", "C 3.63 -0.75 0.01", "C 0.94 2.11 -0.02", "C 2.16 1.25 -0.03", "C 0.00 4.29 0.02", "C 1.17 3.52 0.01", "C 3.71 -2.14 0.02", "C 4.86 -0.02 0.00", "C 3.53 2.04 -0.02", "C 2.41 4.22 0.00", "C -3.63 -0.75 0.01", "C -3.71 -2.14 0.02", "C -2.46 -2.77 0.01", "C -2.29 -0.24 -0.02", "C -3.53 2.04 -0.02", "C -2.16 1.25 -0.03", "C 0.00 -4.07 -0.02", "C -1.35 -1.87 -0.02", "C 0.00 -2.50 -0.03"], "top_of_the_path": ["Mg 0.00 0.00 0.00", "C -0.95 2.11 0.00", "C -1.17 3.52 0.00", "C 2.45 -4.20 0.00", "C 1.35 -1.88 0.00", "C 2.46 -2.77 0.00", "C 2.30 -0.23 0.00", "C 3.63 -0.75 0.00", "C 0.95 2.11 0.00", "C 2.17 1.25 0.00", "C 0.00 4.29 0.00", "C 1.17 3.52 0.00", "C 3.71 -2.14 0.00", "C 4.86 -0.02 0.00", "C 3.53 2.04 0.00", "C 2.41 4.22 0.00", "C -3.63 -0.75 0.00", "C -3.71 -2.14 0.00", "C -2.46 -2.77 0.00", "C -2.30 -0.23 0.00", "C -3.53 2.04 0.00", "C -2.16 1.25 0.00", "C 0.00 -4.08 0.00", "C -1.35 -1.88 0.00", "C 0.00 -2.50 0.00"]}, "run_times": ["relaxation with r²SCAN+rVV10 in our DFT code (2 atoms): 4 s on 8 vCPUs (AMD EPYC).", "starting structures, relaxed by the learned potential PET-MAD-S 1.6 (68 atoms): 57 s on 4 vCPUs (AMD EPYC).", "r²SCAN+rVV10 relaxations in our DFT code, with searches for lower electronic states, 22 runs (68 to 69 atoms): 73 to 236 s each on 16 vCPUs (AMD EPYC, Intel Xeon).", "a search for resting places and paths, by the learned potential PET-MAD-S 1.6 (69 atoms): 252 s on 8 vCPUs (AMD EPYC).", "r²SCAN+rVV10 climbing elastic band in our DFT code, with a search for lower electronic states at its top (69 atoms): 205 s on 16 vCPUs (AMD EPYC).", "single points in our DFT code, with searches for lower electronic states, by r²SCAN+rVV10, rev-vdW-DF2, RPBE, 4 runs (1 to 69 atoms): 50 to 267 s each on 16 vCPUs (AMD EPYC, Intel Xeon).", "HSE06+rVV10 single point in our DFT code, started from r²SCAN+rVV10's, with searches for lower electronic states, 4 runs (1 to 69 atoms): 14 to 44 s each on one H200.", "single points in our DFT code, with searches for lower electronic states, by r²SCAN+rVV10 (68 atoms): 115 s on 16 vCPUs (AMD EPYC).", "r²SCAN+rVV10 relaxation of the solid metal in our DFT code (2 atoms): 16 s on 8 vCPUs (AMD EPYC)."]}